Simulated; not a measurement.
{"formula": "KHgCo2Cl8", "space_group": "P-1", "property": "orbital make-up of the electronic states", "method": {"name": "r²SCAN+U+rVV10 (U = 2.3 eV on Co), with Löwdin's projections of the states", "program": "our DFT code", "known_error": "In our tests on eleven compounds of Cr to Ni, VASP's U, which acts on other orbitals than our DFT code's, gave the d states 1 to 9 points more of the valence edge, in one made the lowest empty state another band's, and moved the d states' centre up by up to 0.4 eV and the anion's p down by up to 0.6 in the five where those were compared, while another choice of orbitals often changes a share by 10 to 60% of itself."}, "notes": ["Our DFT code projects the states on free atoms' orbitals, made orthogonal by Löwdin's method, and our own script averages over energy, so counts and shares are approximate.", "A shell's centre is the mean energy of the middle 80% of its filled states, over all its element's atoms, and its marks are the means around their 10% and 90% points. Its count includes its share of the bonds, so a formally empty shell has one too.", "Energies are from the valence-band top, and states are counted down to −12 eV, or −17 for K 3p, Hg 5d and Cl 3p. A shell may have gaps between its marks, so its centre is a mean and needn't be a level. Weight in a distant band can pull a mark far out, and the centre too.", "The U lowers the filled states of the shell that it acts on and raises the empty ones, so these figures depend on its size.", "The shares of the highest filled and the lowest empty state are means over any states that are degenerate with them. Those within 0.3 eV can differ, since a flatter band nearby can outweigh that state.", "The rest of the states lies in shells that aren't named, such as most elements' outer s, or in no orbital, as between the atoms. Most metals' empty p shells aren't projected on, so their neighbours' counts and shares take in part of that weight.", "These states are calculated without spin–orbit coupling, which would split Hg 5d.", "The remaining notes are on the crystal's structure and ground state.", "In our tests on five chlorides and bromides, the gap in r²SCAN with a U was up to 1.5 eV too narrow.", "r²SCAN+U+rVV10 can choose the wrong magnetic order, or give one to a crystal that really has none."], "caution": "The crystal's structure or ground state is in some doubt; see the notes after the results.", "structure": {"cell": {"a": 6.222, "b": 6.32, "c": 9.405, "alpha": 71.59, "beta": 73.33, "gamma": 60.81}, "sites": [["K", "1a", 0, 0, 0], ["Hg", "1h", 0.5, 0.5, 0.5], ["Co", "2i", 0.2492, 0.2398, 0.2503], ["Cl", "2i", 0.1085, 0.7941, 0.6797], ["Cl", "2i", 0.2015, 0.5729, 0.3181], ["Cl", "2i", 0.3482, 0.2999, 0.0013], ["Cl", "2i", 0.4302, 0.1139, 0.665]], "relaxed_in": "r²SCAN+U+rVV10 (U = 2.3 eV on Co)", "starting_structure": "a calculated one from the Alexandria database"}, "values": {"filled_shells": {"K 3p": {"electrons_per_atom": 6.0, "centre_eV": -12.11, "lower_mark_eV": -12.1, "upper_mark_eV": -12.1}, "Hg 5d": {"electrons_per_atom": 10.0, "centre_eV": -5.47, "lower_mark_eV": -6.0, "upper_mark_eV": -3.5}, "Co 3d": {"electrons_per_atom": 7.1, "centre_eV": -3.49, "lower_mark_eV": -5.3, "upper_mark_eV": -0.7}, "Cl 3p": {"electrons_per_atom": 5.6, "centre_eV": -1.94, "lower_mark_eV": -4.2, "upper_mark_eV": -0.6}}, "shares_within_0.3_eV_of_the_valence_band_top_percent": {"Cl 3p": 62, "Co 3d": 34, "Hg 5d": 3, "the rest": 1}, "shares_within_0.3_eV_of_the_conduction_band_bottom_percent": {"Cl 3p": 58, "Co 3d": 39, "Hg 5d": 1, "the rest": 1}, "shares_of_the_highest_filled_state_percent": {"Cl 3p": 52, "Co 3d": 44, "Hg 5d": 3, "the rest": 1}, "shares_of_the_lowest_empty_state_percent": {"Cl 3p": 58, "Co 3d": 40, "the rest": 2}}, "ground_state": {"method": "r²SCAN+U+rVV10", "program": "our DFT code", "energy_above_hull_meV_per_atom": 104, "magnetic_order": "antiferromagnetic", "kind_of_order_is_decided_in_this_method": false}, "notes_on_the_results": {"notes": ["The highest energy at which K 3p holds most of the states is −12.08 eV, and the next band begins 6.00 eV above that.", "The remaining notes are on the crystal's structure and ground state.", "The crystal's relaxation began in space group R-3 with 12 atoms in the primitive cell, and didn't keep that symmetry.", "The magnetic order is undecided, since the lowest states are too close to rank with confidence.", "The electrons with a U may settle in several states, and this is the lowest that a search found in this cell."]}, "run_times": {"this_property": ["Our DFT code, r²SCAN+U+rVV10 single point with density of states (24 atoms, 96 k-points, 420-point k-mesh for the density of states, spin-polarised): 2.0 min on 16 vCPUs (AMD EPYC)."]}}